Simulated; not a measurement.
{"formula": "Sr2HTeF", "space_group": "I-4m2", "property": "band gap", "method": {"name": "HSE06, without phonons or spin–orbit coupling, but for the values that name the coupling", "program": "dft", "known_error": "In our tests on 150 semiconductors to which it gave 1 to 4 eV, HSE06 missed the measured gap by 0.3 eV on average, and was up to about 1 eV too narrow in ionic ones."}, "notes": ["The change that spin–orbit coupling makes to the gap is from HSE06 made self-consistent with it.", "Coordinates of k are in the reciprocal axes of the conventional cell."], "structure": {"cell": {"a": 4.166, "c": 13.081}, "sites": [["Sr", "4e", 0, 0, 0.3534], ["H", "2c", 0, 0.5, 0.25], ["Te", "2a", 0, 0, 0], ["F", "2d", 0, 0.5, 0.75]], "relaxed_in": "r²SCAN", "starting_structure": "a calculated one from the Alexandria database"}, "values": {"band_gap_eV": 2.74, "gap_type": "indirect", "valence_top_at": "zone-boundary point k = (0.5, 0, 0.5)", "conduction_bottom_at": "zone-boundary point k = (0, 0, 1)", "least_direct_gap_eV": 2.99, "least_direct_gap_at": "zone-boundary point k = (0, 0, 1)", "band_gap_with_spin_orbit_eV": 2.7, "gap_type_with_spin_orbit": "indirect, but nearly direct", "least_direct_gap_with_spin_orbit_eV": 2.72}, "ground_state": {"method": "r²SCAN", "program": "dft", "energy_above_hull_meV_per_atom": 14, "band_gap_eV": 2.35, "band_gap_with_spin_orbit_eV": 2.3, "magnetic_order": "none"}, "run_times": {"this_property": ["HSE06 single point with band energies, 2 runs (5 atoms): 8 s (32 k-points, bands at 2 k-points) and 17 s (147 k-points, bands at 4 k-points) on 16 vCPUs (Intel Xeon).", "HSE06+SOC single point with band energies (5 atoms, 32 k-points, bands at 2 k-points): 69 s on 16 vCPUs (Intel Xeon).", "Together these used 25 vCPU-minutes."]}}